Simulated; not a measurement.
{"formula": "Mg3Ni2", "space_group": "R-3", "property": "optical response and colour of a metal", "method": {"name": "r²SCAN", "program": "dft", "known_error": "In our tests on 21 metals, its reflectance near 633 nm missed the measured one by 4 percentage points in the median, but by 19 to 28 in copper, TiN and AuAl₂, and in an earlier test by 38 in VN."}, "notes": ["The spectrum is that of independent particles, without local fields or spin–orbit coupling. The free electrons' damping isn't calculated, but taken as 0.1 eV. The transitions between bands are smeared by 0.1 eV, and their lifetimes, which would smooth peaks and dips, are left out.", "A reflectance is a flat surface's at normal incidence, and the colour is that of its mirror reflection in daylight. They and ε are means over polarisations. The film is free-standing and has that mean ε, and the sunlight is AM1.5G. The sphere is far smaller than the wavelength, and a value for a range is a mean over photon energy. The dip is the lowest clear local minimum from 390 to 750 nm, and its place is only rough.", "The lowest plasmon is taken as the first energy at which ε₁ rises through zero with an ε₂ under 2, or under 5 if that zero is sharp. The strongest peak of energy loss can lie far higher. Over 8 eV ε₁ often grazes zero, so the plasmon can be many eV wide, and another zero could have counted. Its energy hasn't been tested against measurement."], "values": {"unscreened_plasma_energy_of_free_electrons_eV": 3.97, "least_unscreened_plasma_energy_over_polarisations_eV": 3.75, "polarisation_of_plasmon_and_onset": "along c", "lowest_plasmon_eV": 11.82, "interband_onset_eV": null, "reflectance_percent": {"450 nm": 62, "550 nm": 56, "633 nm": 61, "650 nm": 62}, "permittivity_at_633_nm": {"ε1": -7.3, "ε2": 18}, "dip_in_reflectance": {"wavelength_nm": 510, "reflectance_percent": 53}, "interband_ε2": {"0.5 eV": 91, "0.75 eV": 48, "1 eV": 28, "1.25 eV": 27, "1.5 eV": 22, "2 eV": 17, "3 eV": 14, "5 eV": 2.9}, "plasmonic_quality_−ε1/ε2_at_633_nm": 0.4, "colour_CIELAB": {"L*": 80, "a*": 6, "b*": -3, "C*": 7}, "sunlight_absorbed_by_an_opaque_piece_percent": 34, "daylight_through_a_10_nm_film_percent": 26, "width_of_hyperbolic_range_eV": 0.0, "absorption_of_a_small_sphere_in_water_um2_per_um3": {"400 to 700 nm": 15, "700 to 1350 nm": 5.2}, "mean_interband_ε2_from_800_to_2500_nm": 38}, "structure": {"cell": {"a": 7.669, "c": 14.196}, "sites": [["Mg", "3a", 0, 0, 0], ["Mg", "6c", 0, 0, 0.2144], ["Mg", "18f", -0.0033, 0.243, 0.5921], ["Ni", "18f", 0.0343, 0.6106, 0.5666]], "relaxed_in": "r²SCAN", "starting_structure": "a guess, made by putting other elements into a known structure and scaling its cell"}, "ground_state": {"method": "r²SCAN", "program": "dft", "energy_above_hull_meV_per_atom": 114, "magnetic_order": "none"}, "notes_on_the_results": {"notes": ["The free electrons' plasma energy is 3.97 eV (3.7 across c and 4.4 along c). The plasmon is given for light polarised along c, where the crystal conducts best. With the transitions between bands, the lowest plasmon lies at 11.82 eV, where that polarisation's ε₁ rises through zero and ε₂, with the free electrons' part, is 0.80.", "Up to 8 eV, the mean ε₂ of the transitions between bands has a local peak of 19 at 2.7 eV. For light polarised along c, the ε₂ of the transitions between bands is already over 1 at 0.3 eV, the lowest energy that is looked at, so no onset is given. A clear window, in which it stays under 1 just above the plasmon, is looked for only where the plasmon lies under 5 eV.", "At 633 nm, depending on the polarisation, it reflects 63% across c and 58% along c, a contrast of 4 points by the unrounded values.", "The absorption of a small sphere of it in water has no strong, clear peak between 0.5 and 5 eV, but rises to 173 μm² per μm³ by 5 eV. The sphere's plasmon needs ε₁ near −3.5 and a small ε₂."]}, "run_times": {"this_property": ["r²SCAN single point with independent-particle optics (15 atoms, 7×7×7 k-mesh, 203 bands, k·p interpolation between the k-points): 63 s on 16 vCPUs (Intel Xeon)."]}}